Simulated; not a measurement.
{"formula": "K3Na2I5", "space_group": "Immm", "property": "band gap", "method": {"name": "HSE06, without phonons or spin–orbit coupling, but for the values that name the coupling", "program": "dft"}, "notes": ["The change that spin–orbit coupling makes to the gap is from HSE06 made self-consistent with it."], "structure": {"cell": {"a": 4.722, "b": 6.837, "c": 24.101}, "sites": [["K", "2a", 0, 0, 0], ["K", "4i", 0, 0, 0.3944], ["Na", "4i", 0, 0, 0.2018], ["I", "2d", 0.5, 0, 0.5], ["I", "4j", 0.5, 0, 0.1082], ["I", "4j", 0.5, 0, 0.2906]], "relaxed_in": "r²SCAN+rVV10", "starting_structure": "a calculated one, made by putting other elements into a structure from the Materials Project or the Crystallography Open Database and relaxing it with the learned potential PET-OMat"}, "values": {"band_gap_eV": 4.8, "gap_type": "direct", "valence_top_at": "Γ", "conduction_bottom_at": "Γ", "least_direct_gap_eV": 4.8, "band_gap_with_spin_orbit_eV": 4.46, "least_direct_gap_with_spin_orbit_eV": 4.46}, "ground_state": {"method": "r²SCAN+rVV10", "program": "dft", "energy_above_hull_meV_per_atom": 13, "band_gap_eV": 4.4, "band_gap_with_spin_orbit_eV": 4.1, "magnetic_order": "none"}, "notes_on_the_results": {"on_the_method": {"known_error": "In our tests on ten ionic halides to which it gave 4 to 6 eV, HSE06 was 1.1 to 2.6 eV narrower than the measured band gap."}}, "run_times": {"this_property": ["HSE06 single point with band energies (10 atoms, 15 k-points, bands at 5 k-points): 13 s on 16 vCPUs (Intel Xeon).", "HSE06 single point (10 atoms, 15 k-points): 9 s on 16 vCPUs (Intel Xeon).", "HSE06+SOC single point (10 atoms, 15 k-points): 58 s on 16 vCPUs (Intel Xeon).", "Together these used 21 vCPU-minutes."]}}